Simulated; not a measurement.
{"formula": "Ba2ScSnTe5", "space_group": "Cmc2_1", "property": "orbital make-up of the electronic states", "method": {"name": "r²SCAN+rVV10, with Löwdin's projections of the states", "program": "our DFT code", "known_error": "In our tests on 61 crystals, our DFT code and VASP agreed within 0.05 eV on a centre and 1 point on a share nine times in ten, but another choice of orbitals often changes a share by 10 to 60% of itself, and typically moves a centre by 0.1 eV, or by 0.3 for an early metal's d and 0.7 for a metal's p."}, "notes": ["Our DFT code projects the states on free atoms' orbitals, made orthogonal by Löwdin's method, and our own script averages over energy, so counts and shares are approximate.", "A shell's centre is the mean energy of the middle 80% of its filled states, over all its element's atoms, and its marks are the means around their 10% and 90% points. Its count includes its share of the bonds, so a formally empty shell has one too.", "Energies are from the Fermi level, and states are counted down to −17 eV. A shell may have gaps between its marks, so its centre is a mean and needn't be a level. Weight in a distant band can pull a mark far out, and the centre too.", "Densities of states are of both spins, and are converged to about 5%, except beside narrow peaks and in dips. Those at the Fermi level are averaged over about 0.1 eV, so beside a steep edge they take in its tail.", "The rest of the states lies in shells that aren't named, such as most elements' outer s, or in no orbital, as between the atoms. Most metals' empty p shells aren't projected on, so their neighbours' counts and shares take in part of that weight.", "The empty d shell of Ba is projected on for the shares, and not for the counts.", "The d shells of Ba and Sc are wide enough to take in part of the neighbours' states, so their weight in the filled states and at the Fermi level can be too high.", "These states are calculated without spin–orbit coupling, which would split Ba 5p, Sn 5p and Te 5p."], "values": {"filled_shells": {"Ba 5p": {"electrons_per_atom": 6.0, "centre_eV": -13.82, "lower_mark_eV": -14.0, "upper_mark_eV": -13.2}, "Sc 3d": {"electrons_per_atom": 1.6, "centre_eV": -2.56, "lower_mark_eV": null, "upper_mark_eV": -1.5}, "Sn 5s": {"electrons_per_atom": 1.7, "centre_eV": -7.1, "lower_mark_eV": -11.8, "upper_mark_eV": -1.0}, "Sn 5p": {"electrons_per_atom": 2.1, "centre_eV": null, "lower_mark_eV": null, "upper_mark_eV": -1.9}, "Te 5s": {"electrons_per_atom": 1.8, "centre_eV": -11.12, "lower_mark_eV": -12.3, "upper_mark_eV": -9.2}, "Te 5p": {"electrons_per_atom": 4.8, "centre_eV": -2.63, "lower_mark_eV": -4.5, "upper_mark_eV": -1.4}}, "states_at_the_fermi_level_per_eV_per_atom": 0.29, "mean_states_per_eV_per_atom_in_ranges_from_the_fermi_level": {"−1.5 to 0 eV": 0.29, "−0.3 to 0 eV": 0.23, "0 to 0.3 eV": 0.22, "0 to 1.5 eV": 0.5}, "shares_at_the_fermi_level_percent": {"Te 5p": 54, "Sn 5s": 20, "Sc 3d": 8, "Sn 5p": 6, "Ba 5d": 6, "Te 5s": 2, "the rest": 4}, "states_at_the_fermi_level_per_eV_per_atom_of_its_element": {"Ba 5d": 0.071, "Sc 3d": 0.21, "Sn 5s": 0.51, "Sn 5p": 0.16, "Te 5s": 0.01, "Te 5p": 0.28}}, "structure": {"cell": {"a": 4.539, "b": 19.645, "c": 14.236}, "sites": [["Ba", "4a", 0, 0.1156, 0], ["Ba", "4a", 0, 0.1393, 0.3701], ["Sc", "4a", 0, 0.2092, 0.661], ["Sn", "4a", 0, 0.4568, 0.2417], ["Te", "4a", 0, 0.0543, 0.6155], ["Te", "4a", 0, 0.2875, 0.0292], ["Te", "4a", 0, 0.3153, 0.305], ["Te", "4a", 0, 0.3548, 0.683], ["Te", "4a", 0, 0.4892, 0.9281]], "relaxed_in": "r²SCAN+rVV10", "starting_structure": "a calculated one from the Alexandria database"}, "ground_state": {"method": "r²SCAN+rVV10", "program": "our DFT code", "energy_above_hull_meV_per_atom": 54, "magnetic_order": "none"}, "notes_on_the_results": {"notes": ["Part of Sn 5p lies far down, among the s bands, which pull its lower mark down to −11.5 eV, and can pull its centre too, which comes out at −4.53 eV, so neither is given as a value.", "Part of Sc 3d lies far down, among the s bands, which pull its lower mark down to −6.8 eV, so that isn't given as a value.", "Within 1.5 eV of the Fermi level the density of states, per eV and atom and averaged over about 0.1 eV, is highest (1.76) at +1.40 eV. Within 1.5 eV of the Fermi level it is lowest (0.008) at −0.75 eV.", "The remaining notes are on the crystal's structure and ground state.", "Spin–orbit coupling takes the ground state's density of states at the Fermi level from 0.29 to 0.20 per eV per atom."]}, "run_times": {"this_property": ["Our DFT code, r²SCAN+rVV10 single point with density of states, 2 runs (18 atoms, 192 k-points, 1,125-point k-mesh for the density of states): 3.4 to 6.0 min each on 16 vCPUs.", "Of these, the runs added for the analysis of the shells (methods run: r²SCAN+rVV10) used 54 vCPU-minutes.", "Of these, the runs added for the analysis of the Fermi level (methods run: r²SCAN+rVV10) used 96 vCPU-minutes.", "A calculation may also rest on runs that weren't added for it."]}}